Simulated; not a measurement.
{"formula": "Ag4OF2", "space_group": "I4/mmm", "property": "band gap", "method": {"name": "HSE06, without phonons or spin–orbit coupling, but for the values that name the coupling", "program": "dft", "known_error": "In our tests on 80 compounds of Cu or Ag, HSE06 missed the measured gap by 0.35 eV on average, and was usually too narrow."}, "notes": ["The change that spin–orbit coupling makes to the gap is from HSE06 made self-consistent with it.", "Coordinates of k are in the reciprocal axes of the conventional cell.", "The remaining notes are on the crystal's structure and ground state.", "r²SCAN puts Cu's and Ag's filled d levels too high, so such a compound's gap is typically 1 to 2 eV too narrow, and can close."], "structure": {"cell": {"a": 4.446, "c": 11.462}, "sites": [["Ag", "4c", 0, 0.5, 0], ["Ag", "4e", 0, 0, 0.1879], ["O", "2a", 0, 0, 0], ["F", "4e", 0, 0, 0.3698]], "relaxed_in": "r²SCAN", "starting_structure": "a calculated one from the Alexandria database"}, "values": {"band_gap_eV": 0.63, "gap_type": "indirect", "valence_top_at": "zone-boundary point k = (0.5, 0.5, 0)", "conduction_bottom_at": "Γ", "least_direct_gap_eV": 2.26, "least_direct_gap_at": "Γ", "band_gap_with_spin_orbit_eV": 0.57, "least_direct_gap_with_spin_orbit_eV": 2.23}, "ground_state": {"method": "r²SCAN", "program": "dft", "energy_above_hull_meV_per_atom": 86, "band_gap_eV": 0.0, "magnetic_order": "none"}, "notes_on_the_results": {"notes": ["The structure was relaxed as a metal's, since r²SCAN leaves it no gap."]}, "run_times": {"this_property": ["HSE06 single point with band energies (7 atoms, 147 k-points, bands at 2 k-points): 29 s on 16 vCPUs (Intel Xeon).", "HSE06 single point (7 atoms, 147 k-points): 12 s on 16 vCPUs (AMD EPYC).", "r²SCAN+SOC single point with band energies (7 atoms, 243 k-points, with a search for the band edges over many further k-points): 6 s on 16 vCPUs (AMD EPYC).", "HSE06+SOC single point with band energies (7 atoms, 147 k-points, bands at 1 k-point): 57 s on 16 vCPUs (AMD EPYC).", "Together these used 28 vCPU-minutes."]}}